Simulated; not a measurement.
{"formula": "Cr2MnGeN", "space_group": "I4/mcm", "property": "magnetic ground state among collinear orders", "method": {"name": "r²SCAN", "program": "dft", "known_error": "On metals of V to Ni other than oxides and halides in our tests, it told rightly whether a magnet has a net moment or is an antiferromagnet in 82 of 96, made strong magnets' net moments 14% too large on average, and gave moments to 13 of 22 that have no magnetic order. Its competing phases and elements may have used any of our builds. Put on one zero, their energies agreed within 0.13 meV per atom in nine of ten, but about one magnetic run in fifty ended in another state."}, "notes": ["The moments are spins alone, and a site's is that within a sphere whose radius is about 0.4 of its atom's shortest bond.", "The polarisation is averaged over about 0.1 eV.", "Moments that are too large can reverse the polarisation's sign, as they do in iron.", "In our tests r²SCAN made most magnetic metals' net moments too large, a few by over half. A weak moment can be several times too large, and even a large one may not be real.", "r²SCAN puts the magnetic metals Cr, Fe and Co too low in energy beside many of their compounds, so this crystal's energy above the hull may be too high."], "caution": "Some of these results are doubtful; see the notes after them.", "structure": {"cell": {"a": 5.381, "c": 8.27}, "sites": [["Cr", "8h", 0.1833, 0.6833, 0], ["Mn", "4a", 0, 0, 0.25], ["Ge", "4b", 0, 0.5, 0.25], ["N", "4c", 0, 0, 0]], "relaxed_in": "r²SCAN", "starting_structure": "a calculated one, made by putting other elements into a structure from the Materials Project or the Crystallography Open Database and relaxing it with the learned potential PET-OMat"}, "values": {"magnetic_order": "ferrimagnetic", "kind_of_order_is_decided_in_this_method": true, "net_moment_μB_per_formula_unit": 0.98, "magnetisation_T": 0.19, "site_moments_μB": {"Cr": 1.85, "Mn": -3.16, "N": -0.06}, "spin_polarisation_at_fermi_level_percent": 9, "list_of_orders": [{"order": "the ground state's order (spins opposed in none of the bridged Cr–Cr pairs at 2.78 Å, all of the Cr–Mn pairs at 2.86 Å, none of the Mn–Mn pairs at 3.81 Å, none of the Cr–Cr pairs at 3.94 Å and none of the Mn–Mn pairs at 4.14 Å)", "energy_meV_per_magnetic_atom": -220}, {"order": "spins opposed in half of the bridged Cr–Cr pairs at 2.78 Å, half of the Cr–Mn pairs at 2.86 Å, all of the Mn–Mn pairs at 3.81 Å, all of the Cr–Cr pairs at 3.94 Å and all of the Mn–Mn pairs at 4.14 Å", "energy_meV_per_magnetic_atom": -136}, {"order": "spins opposed in none of the bridged Cr–Cr pairs at 2.78 Å, half of the Cr–Mn pairs at 2.86 Å, all of the Mn–Mn pairs at 3.81 Å, none of the Cr–Cr pairs at 3.94 Å and none of the Mn–Mn pairs at 4.14 Å", "energy_meV_per_magnetic_atom": -111}, {"order": "parallel spins", "energy_meV_per_magnetic_atom": 0}]}, "ground_state": {"method": "r²SCAN", "program": "dft", "energy_above_hull_meV_per_atom": 88}, "notes_on_the_results": {"notes": ["By their coarse meshes of k-points, the list's energies can be several meV off.", "Spins are parallel out to 2.79 Å, and opposed in all of the Cr–Mn pairs at 2.86 Å and in none of the Mn–Mn pairs at 3.81 Å. The pairs that N bridges at over 140° are Cr–N–Cr at 3.94 Å (180°), all parallel; and Mn–N–Mn at 4.14 Å (180°), all parallel.", "This is the lowest state found from 30 collinear starts. The list's distances and energies, per Cr or Mn atom, are from rougher runs with fewer k-points, on one structure close to the final one. With the two compared states relaxed and with the full k-points, this state lies 199 meV per Cr or Mn atom below parallel spins. The list leaves out further states, from −96 up.", "Parallel spins gain 12.6 meV per Cr or Mn atom when they are relaxed from the opposed order's symmetrised structure and larger moments. That shifts atoms by up to 0.08 Å, and the gain includes any tilts or other moves that come with it. The comparison of the orders is with that state."]}}